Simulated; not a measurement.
{"formula": "Sc5Hf3", "space_group": "Pmm2", "property": "Bader charges", "method": {"name": "r²SCAN, with Bader's analysis of the density", "program": "our DFT code", "known_error": "In our tests on over 100 crystals, our DFT code's and VASP's mean charges of an element differed by 0.01 e in the median, and by about 0.3 e at most, in perchlorates, where our DFT code's match a calculation with all the electrons."}, "notes": ["Sites are numbered by element in the order of the structure's list, and are given only where an element's atoms differ by 0.05 e or more.", "A Bader charge is not an oxidation state: in a salt it's usually smaller, and in an alloy it also counts how the atoms share the space.", "Our own script averages the atoms' charges, and gives any maximum of the density on a bond between two like atoms of a non-metal or metalloid to those atoms.", "Electrons between the atoms, as in an electride, count as an atom's unless the density has a maximum there.", "The values leave out spin–orbit coupling.", "The remaining notes are on the crystal's structure and ground state.", "r²SCAN can give a metal moments that are too large, or that the real one lacks, and can choose the wrong order."], "values": {"mean_charges_e": {"Sc": 0.61, "Hf": -0.84}, "charges_of_unlike_sites_e": {"Sc1": 0.72, "Sc2": 1.06, "Sc3": 0.73, "Sc4": -0.24, "Sc5": 0.77, "Hf1": -0.67, "Hf2": -0.66, "Hf3": -1.21}, "mean_basin_volumes_Å3": {"Sc": 19.2, "Hf": 29.8}, "electrons_outside_the_atoms_per_formula_unit": 0.5}, "structure": {"cell": {"a": 3.235, "b": 5.15, "c": 11.373}, "sites": [["Sc", "1a", 0, 0, 0], ["Sc", "1a", 0, 0, 0.4827], ["Sc", "1b", 0, 0.5, 0.6481], ["Sc", "1c", 0.5, 0, 0.7407], ["Sc", "1d", 0.5, 0.5, 0.9079], ["Hf", "1b", 0, 0.5, 0.1609], ["Hf", "1c", 0.5, 0, 0.2375], ["Hf", "1d", 0.5, 0.5, 0.3983]], "relaxed_in": "r²SCAN", "starting_structure": "a calculated one from the Alexandria database"}, "ground_state": {"method": "r²SCAN", "program": "our DFT code", "energy_above_hull_meV_per_atom": 19, "magnetic_order": "ferrimagnetic"}, "notes_on_the_results": {"notes": ["The density has maxima away from the nuclei, whose 0.50 electrons per formula unit belong to no atom.", "The basins leave out 2% of the cell, where the density is under 0.001 electrons per bohr³ or belongs to no atom."]}, "run_times": {"this_property": ["Our DFT code, r²SCAN single point with Bader charges, 2 runs (16 atoms, 256 k-points, spin-polarised): 5.7 to 13 min each on 16 vCPUs (AMD EPYC)."]}}